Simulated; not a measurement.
{"formula": "Ge7Si9", "space_group": "P1", "property": "orbital make-up of the electronic states", "method": {"name": "r²SCAN, with Löwdin's projections of the states", "program": "our DFT code", "known_error": "In our tests on 61 crystals, our DFT code and VASP agreed within 0.05 eV on a centre and 1 point on a share nine times in ten, but another choice of orbitals often changes a share by 10 to 60% of itself, and typically moves a centre by 0.1 eV, or by 0.3 for an early metal's d and 0.7 for a metal's p."}, "notes": ["Our DFT code projects the states on free atoms' orbitals, made orthogonal by Löwdin's method, and our own script averages over energy, so counts and shares are approximate.", "A shell's centre is the mean energy of the middle 80% of its filled states, over all its element's atoms, and its marks are the means around their 10% and 90% points. Its count includes its share of the bonds, so a formally empty shell has one too.", "Energies are from the valence-band top, and states are counted down to −17 eV. A shell may have gaps between its marks, so its centre is a mean and needn't be a level. Weight in a distant band can pull a mark far out, and the centre too.", "The shares of the highest filled and the lowest empty state are means over any states that are degenerate with them. Those within 0.3 eV can differ, since a flatter band nearby can outweigh that state.", "The rest of the states lies in shells that aren't named, such as most elements' outer s, or in no orbital, as between the atoms."], "structure": {"cell": {"a": 6.778, "b": 10.355, "c": 10.355, "alpha": 98.25, "beta": 102.58, "gamma": 102.58}, "sites": [["Ge", "1a", 0, 0, 0], ["Ge", "1a", 0.001, 0.6252, 0.8746], ["Ge", "1a", 0.0016, 0.3761, 0.1308], ["Ge", "1a", 0.1276, 0.186, 0.196], ["Ge", "1a", 0.1288, 0.4345, 0.9384], ["Ge", "1a", 0.1283, 0.8117, 0.0702], ["Ge", "1a", 0.1336, 0.5676, 0.3219], ["Ge", "1a", 0.5026, 0.1238, 0.88], ["Ge", "1a", 0.51, 0.2495, 0.2564], ["Ge", "1a", 0.5113, 0.5021, 0.0062], ["Ge", "1a", 0.5116, 0.8758, 0.1322], ["Ge", "1a", 0.6315, 0.19, 0.689], ["Ge", "1a", 0.6331, 0.8154, 0.5682], ["Ge", "1a", 0.635, 0.4425, 0.4465], ["Si", "1a", 0.0038, 0.7543, 0.26], ["Si", "1a", 0.0054, 0.1255, 0.3854], ["Si", "1a", 0.0078, 0.2476, 0.7504], ["Si", "1a", 0.0113, 0.502, 0.5099], ["Si", "1a", 0.0109, 0.8763, 0.6291], ["Si", "1a", 0.1274, 0.062, 0.8124], ["Si", "1a", 0.1317, 0.9403, 0.444], ["Si", "1a", 0.132, 0.3141, 0.5678], ["Si", "1a", 0.1339, 0.6906, 0.6904], ["Si", "1a", 0.502, 0.3783, 0.6312], ["Si", "1a", 0.5024, 0.0011, 0.5021], ["Si", "1a", 0.5032, 0.7501, 0.7552], ["Si", "1a", 0.5092, 0.6283, 0.3797], ["Si", "1a", 0.6256, 0.5641, 0.8143], ["Si", "1a", 0.6259, 0.9345, 0.9397], ["Si", "1a", 0.6287, 0.3118, 0.0672], ["Si", "1a", 0.6354, 0.6885, 0.1965], ["Si", "1a", 0.6358, 0.0628, 0.3214]], "relaxed_in": "r²SCAN", "starting_structure": "a calculated one from the Open Quantum Materials Database"}, "values": {"filled_shells": {"Ge 4s": {"electrons_per_atom": 1.3, "centre_eV": -9.31, "lower_mark_eV": -11.9, "upper_mark_eV": -5.1}, "Ge 4p": {"electrons_per_atom": 2.8, "centre_eV": -3.65, "lower_mark_eV": -8.8, "upper_mark_eV": -1.3}, "Si 3p": {"electrons_per_atom": 2.7, "centre_eV": -3.85, "lower_mark_eV": -8.9, "upper_mark_eV": -1.4}}, "shares_within_0.3_eV_of_the_valence_band_top_percent": {"Si 3p": 49, "Ge 4p": 47, "the rest": 3}, "shares_within_0.3_eV_of_the_conduction_band_bottom_percent": {"Si 3p": 36, "Ge 4p": 23, "Ge 4s": 16, "the rest": 25}, "shares_of_the_highest_filled_state_percent": {"Ge 4p": 48, "Si 3p": 48, "the rest": 3}, "shares_of_the_lowest_empty_state_percent": {"Si 3p": 34, "Ge 4p": 24, "Ge 4s": 16, "the rest": 25}}, "ground_state": {"method": "r²SCAN", "program": "our DFT code", "energy_above_hull_meV_per_atom": 8, "magnetic_order": "none"}, "notes_on_the_results": {"notes": ["The remaining notes are on the crystal's structure and ground state.", "At its size, the gap in r²SCAN is typically 20 to 40% too narrow, by our tests, and can be under half the real one."]}, "run_times": {"this_property": ["Our DFT code, r²SCAN single point with density of states (32 atoms, 45 k-points, 324-point k-mesh for the density of states): 3.6 min on 16 vCPUs (AMD EPYC)."]}}